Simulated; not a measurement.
{"formula": "AgZnPO4", "space_group": "I-4", "property": "refractive index and optical absorption", "method": {"name": "r²SCAN by independent particles, moved to HSE06's gap, without excitons, local fields, phonons or spin–orbit coupling", "program": "dft", "known_error": "In our tests on 54 crystals with direct gaps over 1.2 eV, it missed the refractive index measured below the gap by 3% on average, while Abbe numbers were about a quarter too high, and absorption near the edge was often only half the measured."}, "notes": ["The onsets share the error of HSE06's gap. In our tests on 80 compounds of Cu or Ag, HSE06 missed the measured gap by 0.35 eV on average, and was usually too narrow.", "The remaining notes are on the crystal's structure and ground state.", "r²SCAN puts Cu's and Ag's filled d levels too high, so such a compound's gap is typically 0.8 to 1.5 eV too narrow, and can close."], "caution": "Some of these results are doubtful; see the notes after them.", "structure": {"cell": {"a": 5.139, "c": 7.519}, "sites": [["Ag", "2a", 0, 0, 0], ["Zn", "2b", 0, 0, 0.5], ["P", "2c", 0, 0.5, 0.25], ["O", "8g", 0.1371, 0.2923, 0.3649]], "relaxed_in": "r²SCAN", "starting_structure": "a calculated one from the Alexandria database"}, "values": {"refractive_index_at_long_wavelengths": 1.67, "electronic_permittivity": 2.78, "refractive_index_at_589_nm": 1.68, "refractive_index_at_589_nm_by_polarisation": {"across c": 1.69, "along c": 1.68}, "birefringence_at_long_wavelengths": 0.013, "birefringence_at_589_nm": 0.014, "abbe_number": 53, "onset_of_direct_absorption_at_1_per_μm_eV": 4.55, "onset_above_band_gap_eV": 0.77, "onset_of_direct_absorption_at_10_per_μm_eV": 6.6, "direct_absorption_at_589_nm_per_μm": 0, "efficiency_of_an_ideal_solar_cell_0.5_μm_thick_by_direct_absorption_percent": 0.0}, "ground_state": {"method": "r²SCAN", "program": "dft", "energy_above_hull_meV_per_atom": 9, "magnetic_order": "none"}, "notes_on_the_results": {"notes": ["Every transition is moved up by 1.47 eV, which makes the least direct gap 4.31 eV, as in HSE06. The band gap in HSE06 is 3.78 eV, and without phonons nothing is absorbed between the two.", "The transition across r²SCAN's least direct gap, at Γ, is weak: its Kane energy 2|p|²/m is 0.21 eV, as a mean over polarisations (0.00 across c and 0.62 along c). The first transition at that point whose mean Kane energy is 1 eV or more lies 1.80 eV higher.", "Some polarisation reaches 1 per μm at 4.37 eV, and at 4.57 eV all of them do, a spread of 0.20 eV. By axis, it is first reached at 4.57 eV across c and 4.37 eV along c.", "Spin–orbit coupling, which is left out, narrows the band gap by 0.06 eV, and may move the onsets by as much.", "The remaining notes are on the crystal's structure and ground state.", "The crystal lies 9 meV per atom above another structure of this formula, a measured one (COD 2228075) in space group P2_1/c."]}, "run_times": {"this_property": ["HSE06 single point with band energies (7 atoms, 5×5×5 k-mesh, bands at 5 k-points): 19 s on 16 vCPUs (Intel Xeon).", "r²SCAN single point with independent-particle optics (7 atoms, 6×6×6 k-mesh, 52 bands, k·p interpolation between the k-points): 16 s on 4 vCPUs (AMD EPYC).", "r²SCAN single point with independent-particle optics (7 atoms, 6×6×6 k-mesh, 1 k-point for the optics, 12 empty bands): 7 s on 4 vCPUs (AMD EPYC).", "Together these used 6.6 vCPU-minutes."]}}